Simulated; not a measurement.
{"step": "CH3CH2I* → CH3CHI* + H*", "covered_by": "(EtCp)*, 4 in the cell, or 2.3 a nm²", "abbreviations": {"EtCp": "ethylcyclopentadienyl, C7H9"}, "face": "Mo(110)", "about": "Part of a network of reactions for the thermal atomic layer deposition of Mo on itself. The slab was cut from the crystal at rev-vdW-DF2's lattice (a = 3.149 Å), and is 6.7 Å thick, with its lowest 50% of atoms held. In rev-vdW-DF2's tests of this slab with Cl, CO and an adatom, a finer k-mesh than the energies' moved an energy of adsorption by up to 0.03 eV (1.5%), a wider cell (where the site was the same) by 0.02 eV (0.8%), and more held layers by 0.02 eV (0.9%), where the percentages are of those energies' mean size. ", "method": "Plane-wave PAW DFT in our DFT code. rev-vdW-DF2 made the structures and vibrations, from starts that learned potentials proposed, and r²SCAN+rVV10, optB88-vdW and RPBE are single points on those structures. optB88-vdW is close kin to rev-vdW-DF2, so their agreement shows little. RPBE has no dispersion, so it binds large fragments too weakly, to the slab and to each other. A star marks what is adsorbed. Energies are electronic, with no zero-point energy unless they say so. PET-MAD ran with D3 dispersion. The slab is Mo100, with its lowest 50 atoms held, in a cell of 1.75 nm² by 25 Å, with a dipole correction. Its k-mesh is 2×2 shifted for structures and 3×3 for energies, which are extrapolated from a Gaussian smearing of 0.2 eV. Each energy had a search for lower electronic states. rev-vdW-DF2's also tested for a magnet, and the other methods have spin only where it found one. In a bond or a structure the slab's atoms are marked (s) and the layer's (l), and z is from the slab's highest atom under the layer alone. Atoms count as bonded within 1.22 times the sum of their covalent radii plus 0.1 Å, and hollows of different stacking aren't told apart. Wavenumbers are with the slab held still, so by the reduced mass the stretch of a bond to one of its atoms is too low, by up to about half where that atom is much the lighter. The layer is held still too, so the stretch of a heavy atom's bond to one of its light atoms can be several times too low. The layer's copies are spectators, and whatever the equation names is added to them. Every structure has that same count, which stay whole on the slab but are arranged anew, and its energy is taken against the layer alone, as its own search arranged it, which needn't be the lowest way. What is added can squeeze the spectators into the rest of a small cell, which can cost more than on a wide face at this coverage. Only a metal atom that is added, bare or in a complex, may bond to spectators, and not if one of its ligands is their like. Any other bond to one counts as another species, and so as another step. Whether such a layer would form, or last at a process's temperature, isn't tested here. Each reactant and product is at its lowest found, in a cell of its own with the whole layer.", "the_layer_alone_in_rev-vdW-DF2": {"copies_by_their_bonds": {"C to 1 Mo; C to 2 Mo (×4)": 3, "C to 1 Mo (×2); C to 2 Mo; C to 3 Mo (×2)": 1}}, "search": "The learned potential PET-MAD began 36 scans and 80 guesses with the bonds half made, tried tops in 80 further arrangements of the spectators, and refined the lowest. DFT tried 2 of its lowest paths, and a lower one may exist. Moves between sites, of the spectators too, are taken to be faster than the step.", "known_errors": ["Against 15 barriers of small molecules on Ru, Rh, Ir and NiAl, derived from measurements (three are those of functionals that match molecular beams, one of them RPBE), the mean absolute error was 0.41 eV (46% of the mean size) in rev-vdW-DF2, 0.50 (55%) in r²SCAN+rVV10, 0.35 (39%) in optB88-vdW and 0.16 (18%) in RPBE. On average rev-vdW-DF2 put the 7 from the gas 0.56 eV (77%) too low, the 5 splittings on the surface 0.29 eV (31%) too low and the 3 recombinations 0.28 eV (22%) too high. In rev-vdW-DF2, 29 differences between them of over 0.2 eV (0.87 on average) were 58% off, and 86% had the right sign. So rev-vdW-DF2 missed our pass mark (0.2 eV and 25%, with differences under 50% off and 85% right in sign). RPBE met it. Trends between faces are barely tested. No measured case had a halogen, a precursor or a large ligand, or was on Mo or a silicide.", "That check is of clean faces. Among spectators only two values were checked, water's binding among O on Ru and CO's barrier to burning among O on Rh (with 0.44 of a layer, against the measured 0.5), and the mean absolute error was 0.18 eV (20% of the mean size) in rev-vdW-DF2, 0.33 (37%) in r²SCAN+rVV10, 0.18 (21%) in optB88-vdW and 0.27 (30%) in RPBE. These are too few for a pass.", "A lower arrangement may exist. A fragment that is no step's reactant has seldom had such a start.", "Of 161 random states and tops on covered faces, a search twice as long from another seed found one lower by over 0.1 eV for 29 (18%), by 1.12 eV at most, and only a higher one for 25. It found one for 1 of the 2 that had none.", "In 14 random cases with no spin in the narrower cells, VASP's r²SCAN+rVV10 gave the saddles' heights over their two ends within 0.008 eV of this program's on average (1.0% of their mean size), and 0.04 eV at worst."], "outcome": "The top is a saddle that was converged on DFT's forces, with a negative curvature along its mode. DFT relaxations from its two sides gave the structures before and after it. Those could stop at 0.05 eV/Å, so either may be a shelf and no true minimum.", "top_above_the_reactants_eV": {"covered": {"rev-vdW-DF2": 1.04, "r²SCAN+rVV10": 1.02, "optB88-vdW": 1.18, "RPBE": 1.59, "range": "0.57 eV, 47% of their mean size (0.16 eV without RPBE)"}}, "top_above_the_free_molecule_eV": {"covered": {"rev-vdW-DF2": 0.26, "r²SCAN+rVV10": 0.13, "optB88-vdW": 0.33, "RPBE": 2.13, "range": "2.00 eV, 281% of their mean size (0.20 eV without RPBE)", "signs": "agree"}}, "rates": {"about": "By transition-state theory, at kT/h over the highest in free energy of the top and the two sides, with no tunnelling, diffusion or count of equivalent paths. Where two fragments meet, a constant is per site, and is to be multiplied by both coverages. The adsorbate's atoms vibrate harmonically on a rigid slab, with imaginary modes and those under 50 cm⁻¹ raised to that, which understates the entropy of what is loosely bound. They leave out the layer's own vibrations and the entropy of its arrangements. The products apart have no energy here, so no rise to them is counted.", "°C": [200, 300, 400], "forward": {"rev-vdW-DF2_zero_point_change_to_the_top_eV": -0.16, "rev-vdW-DF2_prefactor_over_the_top_at_300_°C_per_s": "8.1e+11", "log10_rate_constant_per_s": {"rev-vdW-DF2": [2.6, 4.2, 5.4], "r²SCAN+rVV10": [2.7, 4.4, 5.5], "optB88-vdW": [1.1, 3.0, 4.4], "RPBE": [-3.3, -0.6, 1.3], "range": [6.0, 5.0, 4.2], "range_without_RPBE": [1.6, 1.4, 1.1]}}, "from_the_gas": {"about": "Of an ideal gas that is trapped at every collision, and then either leaves or takes this step, on 15 sites a nm². It assumes a free way to where the path begins, which may be a ready hole in the layer, so the real chance may be orders of magnitude lower.", "collisions_per_site_and_s_at_10_Pa": [6500.0, 5900.0, 5400.0], "log10_chance_per_collision_if_the_way_in_is_free": {"rev-vdW-DF2": [-5.9, -5.5, -5.2], "r²SCAN+rVV10": [-4.4, -4.3, -4.2], "optB88-vdW": [-6.5, -6.0, -5.7], "RPBE": [-25.8, -21.9, -19.2], "range": [21.4, 17.6, 15.0], "range_without_RPBE": [2.1, 1.7, 1.5]}}}, "in_rev-vdW-DF2": {"apart": {"CH3CH2I*": "I to 2 Mo", "H*": "H to 3 Mo"}, "along_the_path": {"before": {"eV_against_the_top_on_the_structures_mesh": -1.03, "parting_C5–H6_Å": 1.1, "bonded": "I to 2 Mo"}, "top": {"eV_against_the_top_on_the_structures_mesh": 0.0, "parting_C5–H6_Å": 1.53, "bonded": "C to 1 Mo; H to 2 Mo; I to 2 Mo"}, "after": {"eV_against_the_top_on_the_structures_mesh": -2.37, "parting_C5–H6_Å": 2.45, "bonded": "C to 3 Mo; H to 3 Mo; H to 1 Mo; I to 3 Mo"}}, "at_the_top": {"bonds_to_the_slab_Å": {"C5–Mo(s)": [2.48], "H6–Mo(s)": [1.83, 2.07], "I8–Mo(s)": [2.75, 2.89]}, "own_bonds_Å": {"C1–H2": 1.1, "C1–H3": 1.1, "C1–H4": 1.1, "C1–C5": 1.52, "C5–H7": 1.1, "C5–I8": 2.3}, "bader_charge_e": -0.51, "bader_charges_e": {"C1": 0.03, "H2": 0.01, "H3": 0.01, "H4": 0.0, "C5": -0.34, "H6": -0.15, "H7": 0.03, "I8": -0.09}, "work_function_eV": {"the_layer_alone": 3.34, "with_it": 3.35}, "wavenumbers_cm-1": "1051i 58 76 113 146 190 243 277 301 373 429 819 900 965 1009 1175 1349 1424 1437 1641 2909 2953 2982 3010", "to_the_nearest_spectators_Å": ["H2–H(l) 2.05", "C5–H(l) 2.42", "I8–H(l) 2.75"]}}, "notes": ["CH3CHI* has no energy on this layer, as no state was found in which both stay whole, with no bond between them that would count as another species.", "Some of the clean face's values are from a cell of another width.", "The clean face's top is no saddle.", "Past the top further bonds part, to give CH3CH* + H* + I*, so the path doesn't end at the equation's products.", "In RPBE the reactant lies above the free molecule at this structure, so barriers and rates from that state mean little there."], "doubts": ["The barrier to getting through the layer from the gas has no estimate here, and may be what limits this step."], "run_times": ["a search for a fragment's layers with the learned potential PET-MAD (244 atoms): 8,285 s on 16 vCPUs (AMD EPYC).", "anneals by molecular dynamics, and relaxations with a learned potential, and not DFT (164 atoms): 132 s on one shared H100.", "relaxations with a learned potential, and not DFT (164 atoms): 2 s on one shared H100.", "rev-vdW-DF2 relaxation of a slab in our DFT code, 4 runs (164 atoms): 325 to 925 s each on 16 vCPUs (AMD EPYC).", "a run of our DFT code that needed more memory, 2 runs (164 to 172 atoms): 299 to 347 s each on 16 vCPUs (AMD EPYC).", "rev-vdW-DF2 single point on a slab in our DFT code, with a search for lower electronic states, 2 runs (164 to 172 atoms): 290 to 299 s each on 32 vCPUs (AMD EPYC).", "a search for a fragment's poses with the learned potential PET-MAD (108 atoms): 541 s on 16 vCPUs (AMD EPYC).", "a search for a step's saddles with the learned potential PET-MAD, 2 runs (108 to 172 atoms): 2,550 to 6,388 s each on 16 vCPUs (Intel Xeon).", "a search for a fragment's poses among spectators with the learned potential PET-MAD (172 atoms): 1,274 s on 16 vCPUs (Intel Xeon).", "rev-vdW-DF2 search for a saddle and its ends in our DFT code, with the learned potential PET-MAD choosing the steps (172 atoms): 3,448 s on 16 vCPUs (AMD EPYC).", "rev-vdW-DF2 single point on a slab in our DFT code, with a search for lower electronic states, 2 runs (164 atoms): 218 to 1,869 s each on 16 vCPUs (Intel Xeon).", "r²SCAN+rVV10 single point on a slab in our DFT code, with a search for lower electronic states, 2 runs (164 to 172 atoms): 346 to 633 s each on 16 vCPUs (AMD EPYC, Intel Xeon).", "optB88-vdW single point on a slab in our DFT code, with a search for lower electronic states, 2 runs (164 to 172 atoms): 129 to 138 s each on 16 vCPUs (AMD EPYC).", "RPBE single point on a slab in our DFT code, with a search for lower electronic states, 2 runs (164 to 172 atoms): 94 to 348 s each on 16 vCPUs (Intel Xeon).", "rev-vdW-DF2 force constants of an adsorbate by finite differences in our DFT code, 2 runs (172 atoms): 1,040 to 3,415 s each on 16 vCPUs (AMD EPYC, Intel Xeon)."]}